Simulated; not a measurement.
{"series": "Responses to fields and strains: ZnO with n Be on cation sites, in a cell of 48 formula units, stress-free", "what_changes": "the number n", "about": "These values are gathered from the members' own records, and the series may have further members that aren't given here. A pair of members is compared in the methods that have both. The methods disagree on it if two put it in opposite orders, each by more than any stated margin, and it's otherwise too close to tell if one is within that margin. Signs are counted likewise. A percentage is null where the mean size is within the margin. Agreement between methods doesn't show that they're right.", "quantities": [{"quantity": "the wurtzite phase's static permittivity along c", "methods_and_checks": ["DFT, for one domain at 0 K, from structures that the learned potential PET-MAD proposed. Each functional has its own relaxations. Against measurements, the static permittivity of stress-free cells in r²SCAN+rVV10 had errors of +12 to +18% (2 values) in ZnO and its alloys."], "members": [{"member": "n = 0 (Zn48O48)", "r²SCAN+rVV10": 9.52, "r²SCAN": 9.65, "PBEsol": 10.86, "LDA": 10.11, "HSE06": 9.04}, {"member": "n = 2 (Zn46Be2O48)", "r²SCAN+rVV10": 9.44, "r²SCAN": 9.58, "PBEsol": 10.64, "LDA": 9.92, "HSE06": 9.05}, {"member": "n = 4 (Zn44Be4O48)", "r²SCAN+rVV10": 9.44, "r²SCAN": 9.59, "PBEsol": 10.52, "LDA": 9.81, "HSE06": 9.15}, {"member": "n = 8 (Zn40Be8O48)", "r²SCAN+rVV10": 9.43, "r²SCAN": 9.61, "PBEsol": 10.32, "LDA": 9.64, "HSE06": 9.34}, {"member": "n = 12 (Zn36Be12O48)", "r²SCAN+rVV10": 9.7, "r²SCAN": 10.0, "PBEsol": 10.41, "LDA": 9.68, "HSE06": 10.55}, {"member": "n = 16 (Zn32Be16O48)", "r²SCAN+rVV10": 9.71, "r²SCAN": 10.25, "PBEsol": 10.26, "LDA": 9.5, "HSE06": 10.14}, {"member": "n = 20 (Zn28Be20O48)", "r²SCAN+rVV10": 9.31, "r²SCAN": 9.52, "PBEsol": 9.85, "LDA": 9.22, "HSE06": 9.56}, {"member": "n = 24 (Zn24Be24O48)", "r²SCAN+rVV10": 9.33, "r²SCAN": 9.6, "PBEsol": 9.78, "LDA": 9.15, "HSE06": 10.12}], "agreement": {"margin": 0.05, "all methods": {"on_each_member's_sign": {"agree": 8, "disagree": 0}, "on_each_pair's_order": {"agree": 3, "disagree": 22, "too_close_to_tell": 3}}, "r²SCAN against r²SCAN+rVV10": {"on_each_member's_sign": {"agree": 8, "disagree": 0}, "on_each_pair's_order": {"agree": 18, "disagree": 0, "too_close_to_tell": 10}, "mean_difference": 0.24, "mean_absolute_difference_as_percent_of_the_mean_size": 2.5, "mean_absolute_difference_in_changes_between_members_as_percent_of_their_mean_size": 82.5}, "PBEsol against r²SCAN+rVV10": {"on_each_member's_sign": {"agree": 8, "disagree": 0}, "on_each_pair's_order": {"agree": 16, "disagree": 7, "too_close_to_tell": 5}, "mean_difference": 0.845, "mean_absolute_difference_as_percent_of_the_mean_size": 8.9, "mean_absolute_difference_in_changes_between_members_as_percent_of_their_mean_size": 229.7}, "LDA against r²SCAN+rVV10": {"on_each_member's_sign": {"agree": 8, "disagree": 0}, "on_each_pair's_order": {"agree": 15, "disagree": 7, "too_close_to_tell": 6}, "mean_difference": 0.144, "mean_absolute_difference_as_percent_of_the_mean_size": 2.8, "mean_absolute_difference_in_changes_between_members_as_percent_of_their_mean_size": 213.6}, "HSE06 against r²SCAN+rVV10": {"on_each_member's_sign": {"agree": 8, "disagree": 0}, "on_each_pair's_order": {"agree": 11, "disagree": 10, "too_close_to_tell": 7}, "mean_difference": 0.134, "mean_absolute_difference_as_percent_of_the_mean_size": 4.7, "mean_absolute_difference_in_changes_between_members_as_percent_of_their_mean_size": 360.0}}}, {"quantity": "the wurtzite phase's e33, in C/m²", "methods_and_checks": ["DFT, for one domain at 0 K, from structures that the learned potential PET-MAD proposed. Each functional has its own relaxations. Against measurements, the constants e of stress-free cells in r²SCAN+rVV10 had errors of +9 to +43% (3 values) in ZnO and its alloys."], "members": [{"member": "n = 0 (Zn48O48)", "r²SCAN+rVV10": 1.33, "r²SCAN": 1.26, "PBEsol": 1.25, "LDA": 1.32, "HSE06": 1.16}, {"member": "n = 2 (Zn46Be2O48)", "r²SCAN+rVV10": 1.31, "r²SCAN": 1.24, "PBEsol": 1.22, "LDA": 1.29, "HSE06": 1.14}, {"member": "n = 4 (Zn44Be4O48)", "r²SCAN+rVV10": 1.29, "r²SCAN": 1.22, "PBEsol": 1.2, "LDA": 1.27, "HSE06": 1.12}, {"member": "n = 8 (Zn40Be8O48)", "r²SCAN+rVV10": 1.21, "r²SCAN": 1.14, "PBEsol": 1.13, "LDA": 1.21, "HSE06": 1.02}, {"member": "n = 12 (Zn36Be12O48)", "r²SCAN+rVV10": 1.13, "r²SCAN": 1.0, "PBEsol": 1.06, "LDA": 1.16, "HSE06": 0.64}, {"member": "n = 16 (Zn32Be16O48)", "r²SCAN+rVV10": 1.04, "r²SCAN": 0.82, "PBEsol": 1.0, "LDA": 1.05, "HSE06": 0.9}, {"member": "n = 20 (Zn28Be20O48)", "r²SCAN+rVV10": 0.86, "r²SCAN": 0.75, "PBEsol": 0.82, "LDA": 0.92, "HSE06": 0.57}, {"member": "n = 24 (Zn24Be24O48)", "r²SCAN+rVV10": 0.7, "r²SCAN": 0.53, "PBEsol": 0.7, "LDA": 0.83, "HSE06": -0.1}], "agreement": {"margin": 0.015, "all methods": {"on_each_member's_sign": {"agree": 7, "disagree": 1}, "on_each_pair's_order": {"agree": 27, "disagree": 1}}, "r²SCAN against r²SCAN+rVV10": {"on_each_member's_sign": {"agree": 8, "disagree": 0}, "on_each_pair's_order": {"agree": 28, "disagree": 0}, "mean_difference": -0.114, "mean_absolute_difference_as_percent_of_the_mean_size": 10.3, "mean_absolute_difference_in_changes_between_members_as_percent_of_their_mean_size": 23.6}, "PBEsol against r²SCAN+rVV10": {"on_each_member's_sign": {"agree": 8, "disagree": 0}, "on_each_pair's_order": {"agree": 28, "disagree": 0}, "mean_difference": -0.0613, "mean_absolute_difference_as_percent_of_the_mean_size": 5.5, "mean_absolute_difference_in_changes_between_members_as_percent_of_their_mean_size": 13.5}, "LDA against r²SCAN+rVV10": {"on_each_member's_sign": {"agree": 8, "disagree": 0}, "on_each_pair's_order": {"agree": 28, "disagree": 0}, "mean_difference": 0.0225, "mean_absolute_difference_as_percent_of_the_mean_size": 3.2, "mean_absolute_difference_in_changes_between_members_as_percent_of_their_mean_size": 21.1}, "HSE06 against r²SCAN+rVV10": {"on_each_member's_sign": {"agree": 7, "disagree": 1}, "on_each_pair's_order": {"agree": 27, "disagree": 1}, "mean_difference": -0.302, "mean_absolute_difference_as_percent_of_the_mean_size": 27.3, "mean_absolute_difference_in_changes_between_members_as_percent_of_their_mean_size": 88.1}}}, {"quantity": "the wurtzite phase's d33 with its plane clamped, in pm/V", "methods_and_checks": ["DFT, for one domain at 0 K, from structures that the learned potential PET-MAD proposed. Each functional has its own relaxations. Against measurements, the constants d of stress-free cells in r²SCAN+rVV10 had errors of +71 to +122% (2 values) in ZnO and its alloys."], "members": [{"member": "n = 0 (Zn48O48)", "r²SCAN+rVV10": 5.95, "r²SCAN": 5.71, "PBEsol": 5.75, "LDA": 5.51, "HSE06": 5.3}, {"member": "n = 2 (Zn46Be2O48)", "r²SCAN+rVV10": 5.67, "r²SCAN": 5.43, "PBEsol": 5.48, "LDA": 5.26, "HSE06": 5.07}, {"member": "n = 4 (Zn44Be4O48)", "r²SCAN+rVV10": 5.48, "r²SCAN": 5.24, "PBEsol": 5.29, "LDA": 5.1, "HSE06": 4.88}, {"member": "n = 8 (Zn40Be8O48)", "r²SCAN+rVV10": 4.95, "r²SCAN": 4.68, "PBEsol": 4.77, "LDA": 4.64, "HSE06": 4.27}, {"member": "n = 12 (Zn36Be12O48)", "r²SCAN+rVV10": 4.48, "r²SCAN": 4.06, "PBEsol": 4.34, "LDA": 4.31, "HSE06": 2.73}, {"member": "n = 16 (Zn32Be16O48)", "r²SCAN+rVV10": 4.01, "r²SCAN": 3.28, "PBEsol": 3.93, "LDA": 3.71, "HSE06": 3.61}, {"member": "n = 20 (Zn28Be20O48)", "r²SCAN+rVV10": 3.06, "r²SCAN": 2.74, "PBEsol": 3.01, "LDA": 3.09, "HSE06": 2.19}, {"member": "n = 24 (Zn24Be24O48)", "r²SCAN+rVV10": 2.5, "r²SCAN": 2.0, "PBEsol": 2.55, "LDA": 2.73, "HSE06": -0.58}], "agreement": {"margin": 0.05, "all methods": {"on_each_member's_sign": {"agree": 7, "disagree": 1}, "on_each_pair's_order": {"agree": 27, "disagree": 1}}, "r²SCAN against r²SCAN+rVV10": {"on_each_member's_sign": {"agree": 8, "disagree": 0}, "on_each_pair's_order": {"agree": 28, "disagree": 0}, "mean_difference": -0.37, "mean_absolute_difference_as_percent_of_the_mean_size": 8.2, "mean_absolute_difference_in_changes_between_members_as_percent_of_their_mean_size": 12.6}, "PBEsol against r²SCAN+rVV10": {"on_each_member's_sign": {"agree": 8, "disagree": 0}, "on_each_pair's_order": {"agree": 28, "disagree": 0}, "mean_difference": -0.123, "mean_absolute_difference_as_percent_of_the_mean_size": 3.0, "mean_absolute_difference_in_changes_between_members_as_percent_of_their_mean_size": 6.7}, "LDA against r²SCAN+rVV10": {"on_each_member's_sign": {"agree": 8, "disagree": 0}, "on_each_pair's_order": {"agree": 28, "disagree": 0}, "mean_difference": -0.219, "mean_absolute_difference_as_percent_of_the_mean_size": 6.3, "mean_absolute_difference_in_changes_between_members_as_percent_of_their_mean_size": 17.9}, "HSE06 against r²SCAN+rVV10": {"on_each_member's_sign": {"agree": 7, "disagree": 1}, "on_each_pair's_order": {"agree": 27, "disagree": 1}, "mean_difference": -1.08, "mean_absolute_difference_as_percent_of_the_mean_size": 23.9, "mean_absolute_difference_in_changes_between_members_as_percent_of_their_mean_size": 60.2}}}, {"quantity": "the wurtzite phase's thickness coupling kt², in %", "methods_and_checks": ["DFT, for one domain at 0 K, from structures that the learned potential PET-MAD proposed. Each functional has its own relaxations. This quantity wasn't checked against measurements in ZnO."], "members": [{"member": "n = 0 (Zn48O48)", "r²SCAN+rVV10": 8.6, "r²SCAN": 7.8, "PBEsol": 6.9, "LDA": 7.5, "HSE06": 7.1}, {"member": "n = 2 (Zn46Be2O48)", "r²SCAN+rVV10": 8.1, "r²SCAN": 7.4, "PBEsol": 6.6, "LDA": 7.2, "HSE06": 6.7}, {"member": "n = 4 (Zn44Be4O48)", "r²SCAN+rVV10": 7.8, "r²SCAN": 7.0, "PBEsol": 6.4, "LDA": 6.9, "HSE06": 6.3}, {"member": "n = 8 (Zn40Be8O48)", "r²SCAN+rVV10": 6.7, "r²SCAN": 5.9, "PBEsol": 5.6, "LDA": 6.2, "HSE06": 5.0}, {"member": "n = 12 (Zn36Be12O48)", "r²SCAN+rVV10": 5.6, "r²SCAN": 4.4, "PBEsol": 4.8, "LDA": 5.5, "HSE06": 1.8}, {"member": "n = 16 (Zn32Be16O48)", "r²SCAN+rVV10": 4.6, "r²SCAN": 2.9, "PBEsol": 4.1, "LDA": 4.4, "HSE06": 3.5}, {"member": "n = 20 (Zn28Be20O48)", "r²SCAN+rVV10": 3.1, "r²SCAN": 2.4, "PBEsol": 2.8, "LDA": 3.4, "HSE06": 1.4}, {"member": "n = 24 (Zn24Be24O48)", "r²SCAN+rVV10": 2.1, "r²SCAN": 1.2, "PBEsol": 2.0, "LDA": 2.7, "HSE06": 0.1}], "agreement": {"margin": 0.15, "all methods": {"on_each_member's_sign": {"agree": 7, "disagree": 0, "too_close_to_tell": 1}, "on_each_pair's_order": {"agree": 27, "disagree": 1}}, "r²SCAN against r²SCAN+rVV10": {"on_each_member's_sign": {"agree": 8, "disagree": 0}, "on_each_pair's_order": {"agree": 28, "disagree": 0}, "mean_difference": -0.95, "mean_absolute_difference_as_percent_of_the_mean_size": 16.3, "mean_absolute_difference_in_changes_between_members_as_percent_of_their_mean_size": 12.1}, "PBEsol against r²SCAN+rVV10": {"on_each_member's_sign": {"agree": 8, "disagree": 0}, "on_each_pair's_order": {"agree": 28, "disagree": 0}, "mean_difference": -0.925, "mean_absolute_difference_as_percent_of_the_mean_size": 15.9, "mean_absolute_difference_in_changes_between_members_as_percent_of_their_mean_size": 24.9}, "LDA against r²SCAN+rVV10": {"on_each_member's_sign": {"agree": 8, "disagree": 0}, "on_each_pair's_order": {"agree": 28, "disagree": 0}, "mean_difference": -0.35, "mean_absolute_difference_as_percent_of_the_mean_size": 9.9, "mean_absolute_difference_in_changes_between_members_as_percent_of_their_mean_size": 25.4}, "HSE06 against r²SCAN+rVV10": {"on_each_member's_sign": {"agree": 7, "disagree": 0, "too_close_to_tell": 1}, "on_each_pair's_order": {"agree": 27, "disagree": 1}, "mean_difference": -1.84, "mean_absolute_difference_as_percent_of_the_mean_size": 31.5, "mean_absolute_difference_in_changes_between_members_as_percent_of_their_mean_size": 28.0}}}, {"quantity": "the wurtzite phase's C33, in GPa", "methods_and_checks": ["DFT, for one domain at 0 K, from structures that the learned potential PET-MAD proposed. Each functional has its own relaxations. Against measurements, the stiffness of stress-free cells in r²SCAN+rVV10 had errors of −19 to +14% (5 values) in ZnO and its alloys."], "members": [{"member": "n = 0 (Zn48O48)", "r²SCAN+rVV10": 223.0, "r²SCAN": 221.0, "PBEsol": 217.0, "LDA": 239.0, "HSE06": 219.0}, {"member": "n = 2 (Zn46Be2O48)", "r²SCAN+rVV10": 230.0, "r²SCAN": 228.0, "PBEsol": 223.0, "LDA": 246.0, "HSE06": 226.0}, {"member": "n = 4 (Zn44Be4O48)", "r²SCAN+rVV10": 234.0, "r²SCAN": 232.0, "PBEsol": 227.0, "LDA": 250.0, "HSE06": 230.0}, {"member": "n = 8 (Zn40Be8O48)", "r²SCAN+rVV10": 246.0, "r²SCAN": 243.0, "PBEsol": 238.0, "LDA": 261.0, "HSE06": 239.0}, {"member": "n = 12 (Zn36Be12O48)", "r²SCAN+rVV10": 252.0, "r²SCAN": 248.0, "PBEsol": 245.0, "LDA": 268.0, "HSE06": 234.0}, {"member": "n = 16 (Zn32Be16O48)", "r²SCAN+rVV10": 260.0, "r²SCAN": 249.0, "PBEsol": 254.0, "LDA": 284.0, "HSE06": 251.0}, {"member": "n = 20 (Zn28Be20O48)", "r²SCAN+rVV10": 281.0, "r²SCAN": 273.0, "PBEsol": 273.0, "LDA": 299.0, "HSE06": 259.0}, {"member": "n = 24 (Zn24Be24O48)", "r²SCAN+rVV10": 281.0, "r²SCAN": 266.0, "PBEsol": 275.0, "LDA": 304.0, "HSE06": 182.0}], "agreement": {"margin": 1.5, "all methods": {"on_each_member's_sign": {"agree": 8, "disagree": 0}, "on_each_pair's_order": {"agree": 19, "disagree": 8, "too_close_to_tell": 1}}, "r²SCAN against r²SCAN+rVV10": {"on_each_member's_sign": {"agree": 8, "disagree": 0}, "on_each_pair's_order": {"agree": 26, "disagree": 0, "too_close_to_tell": 2}, "mean_difference": -5.88, "mean_absolute_difference_as_percent_of_the_mean_size": 2.3, "mean_absolute_difference_in_changes_between_members_as_percent_of_their_mean_size": 20.8}, "PBEsol against r²SCAN+rVV10": {"on_each_member's_sign": {"agree": 8, "disagree": 0}, "on_each_pair's_order": {"agree": 27, "disagree": 0, "too_close_to_tell": 1}, "mean_difference": -6.88, "mean_absolute_difference_as_percent_of_the_mean_size": 2.7, "mean_absolute_difference_in_changes_between_members_as_percent_of_their_mean_size": 3.6}, "LDA against r²SCAN+rVV10": {"on_each_member's_sign": {"agree": 8, "disagree": 0}, "on_each_pair's_order": {"agree": 27, "disagree": 0, "too_close_to_tell": 1}, "mean_difference": 18.0, "mean_absolute_difference_as_percent_of_the_mean_size": 7.2, "mean_absolute_difference_in_changes_between_members_as_percent_of_their_mean_size": 14.0}, "HSE06 against r²SCAN+rVV10": {"on_each_member's_sign": {"agree": 8, "disagree": 0}, "on_each_pair's_order": {"agree": 20, "disagree": 7, "too_close_to_tell": 1}, "mean_difference": -20.9, "mean_absolute_difference_as_percent_of_the_mean_size": 8.3, "mean_absolute_difference_in_changes_between_members_as_percent_of_their_mean_size": 107.2}}}]}